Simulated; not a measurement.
{"formula": "Ta6WAl", "space_group": "Pm-3", "property": "electric field gradients and quadrupole couplings", "method": {"name": "r²SCAN", "program": "dft", "known_error": "In our tests on 74 crystals, 83 quadrupole couplings of various elements lay typically 10% from the measured ones, and within 25% four times in five, though small ones can be far off."}, "notes": ["The gradients are for atoms at rest. Vzz is the tensor's principal value of largest size. A coupling is the size of eQVzz/h, for the isotope's tabulated quadrupole moment Q (Stone, IAEA, INDC(NDS)-0833, 2021).", "Spin–orbit coupling is left out, which can move the gradients at and beside Ta and W. In our tests it moved some heavy elements' by next to nothing, and Bi's in Bi₂Se₃ by over half."], "values": {"sites": {"Ta": {"Vzz_1e21_V_per_m2": -26.0, "asymmetry": 0.78, "Vzz_axis": "along ⟨100⟩", "isotope": "181Ta", "quadrupole_coupling_size_MHz": 1993, "highest_NQR_line_MHz": 400}, "W": {"Vzz_1e21_V_per_m2": 0.0}, "Al": {"Vzz_1e21_V_per_m2": 0.0}}}, "structure": {"cell": {"a": 5.194}, "sites": [["Ta", "6f", 0.2467, 0, 0.5], ["W", "1a", 0, 0, 0], ["Al", "1b", 0.5, 0.5, 0.5]], "relaxed_in": "r²SCAN", "starting_structure": "a calculated one from the Alexandria database"}, "ground_state": {"method": "r²SCAN", "program": "dft", "energy_above_hull_meV_per_atom": 40, "magnetic_order": "none"}, "notes_on_the_results": {"notes": ["By Löwdin's projections, Ta's d orbitals hold 4.13 electrons, and dxy + dx²−y² − (dxz + dyz)/2 − dz² is +0.04, with z along the axis of Vzz. These counts move charge from anions to cations, so they compare only between sites with like neighbours, and to about 0.03 electron. A positive imbalance makes Vzz more positive, but uneven p orbitals, which aren't counted, often outweigh it."]}, "run_times": {"this_property": ["r²SCAN single point with electric field gradients (8 atoms, 2,662 k-points): 8 s on 16 vCPUs (AMD EPYC).", "r²SCAN single point with electric field gradients (8 atoms, 1,372 k-points): 13 s on 4 vCPUs (AMD EPYC).", "r²SCAN single point (8 atoms, 686 k-points): 13 s on 4 vCPUs (AMD EPYC).", "Together these used 3.9 vCPU-minutes."]}}